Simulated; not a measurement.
{"formula": "AuGe(PO4)2", "space_group": "C2/m", "property": "band gap", "method": {"name": "HSE06, without phonons or spin–orbit coupling, but for the values that name the coupling", "program": "dft", "known_error": "We have no test on such magnets, and in our tests on 44 magnetic insulators of 3d metals HSE06 missed the measured gap by 0.7 eV on average."}, "notes": ["Whether the gap is direct is judged in the zone of the magnetic cell, which is twice as large as the crystal's primitive cell and folds its bands.", "That is with the moments along c, and is only an estimate, since a magnet's band edges may be other states in the two methods.", "The remaining notes are on the crystal's structure and ground state.", "r²SCAN can choose the wrong magnetic order, or give one to a crystal that really has none."], "structure": {"cell": {"a": 7.953, "b": 5.13, "c": 7.109, "beta": 95.68}, "sites": [["Au", "2a", 0, 0, 0], ["Ge", "2c", 0, 0, 0.5], ["P", "4i", 0.3362, 0, 0.2901], ["O", "4i", 0.2218, 0, 0.4493], ["O", "4i", 0.2486, 0, 0.0906], ["O", "8j", 0.0478, 0.2553, 0.6898]], "relaxed_in": "r²SCAN", "starting_structure": "a calculated one from the Alexandria database"}, "values": {"band_gap_eV": 2.09, "gap_type": "indirect", "least_direct_gap_eV": 2.24, "band_gap_with_spin_orbit_eV": 2.04, "sizes_of_the_largest_moments_within_atomic_spheres_μB": {"Au": 0.48}}, "ground_state": {"method": "r²SCAN", "program": "dft", "energy_above_hull_meV_per_atom": 82, "band_gap_eV": 0.76, "band_gap_with_spin_orbit_eV": 0.71, "magnetic_order": "antiferromagnetic"}, "notes_on_the_results": {"notes": ["The gap with spin–orbit coupling is HSE06's, less the 0.05 eV that the coupling takes from the gap in r²SCAN on this structure."]}, "run_times": {"this_property": ["HSE06 single point with band energies (24 atoms, 32 k-points, bands at 2 k-points, spin-polarised): 51 s on 16 vCPUs (AMD EPYC)."]}}